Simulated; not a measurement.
{"formula": "In4SnS7", "space_group": "Pmn2_1", "property": "Bader charges", "method": {"name": "r²SCAN+rVV10, with Bader's analysis of the density", "program": "our DFT code", "known_error": "In our tests on over 100 crystals, our DFT code's and VASP's mean charges of an element differed by 0.01 e in the median, and by about 0.3 e at most, in perchlorates, where our DFT code's match a calculation with all the electrons."}, "notes": ["Sites are numbered by element in the order of the structure's list, and are given only where an element's atoms differ by 0.05 e or more.", "A Bader charge is not an oxidation state: in a salt it's usually smaller, and in an alloy it also counts how the atoms share the space.", "Our own script averages the atoms' charges, and gives any maximum of the density on a bond between two like atoms of a non-metal or metalloid to those atoms.", "The values leave out spin–orbit coupling.", "The remaining notes are on the crystal's structure and ground state.", "The gap in r²SCAN+rVV10 is typically 20 to 30% too narrow, by our tests."], "caution": "The crystal's structure or ground state is in some doubt; see the notes after the results.", "structure": {"cell": {"a": 16.201, "b": 6.388, "c": 6.365}, "sites": [["In", "4b", 0.1181, 0.1735, 0], ["In", "4b", 0.2484, 0.3242, 0.4711], ["Sn", "2a", 0, 0.6841, 0.6257], ["S", "2a", 0, 0.3054, 0.799], ["S", "4b", 0.1073, 0.7898, 0.9241], ["S", "4b", 0.1133, 0.2015, 0.3788], ["S", "4b", 0.2456, 0.7041, 0.3708]], "relaxed_in": "r²SCAN+rVV10", "starting_structure": "a calculated one from the Alexandria database"}, "values": {"mean_charges_e": {"In": 1.33, "Sn": 1.14, "S": -0.92}, "charges_of_unlike_sites_e": {"S1": -0.92, "S2": -0.95, "S3": -0.87, "S4": -0.95}, "mean_basin_volumes_Å3": {"In": 18.5, "Sn": 32.8, "S": 31.7}}, "ground_state": {"method": "r²SCAN+rVV10", "program": "our DFT code", "energy_above_hull_meV_per_atom": 107, "magnetic_order": "none"}, "notes_on_the_results": {"notes": ["The remaining notes are on the crystal's structure and ground state.", "Another structure of this formula, one built by analogy with a form of Ga₄SnS₇, in space group Pc, lies 41 meV per atom below the crystal."]}, "run_times": {"this_property": ["Our DFT code, r²SCAN+rVV10 single point with Bader charges (24 atoms, 60 k-points): 15 s on 16 vCPUs (AMD EPYC)."]}}